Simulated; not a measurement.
{"formula": "C12H22O4Pb", "space_group": "P-1", "property": "Bader charges", "method": {"name": "r²SCAN+rVV10, with Bader's analysis of the density", "program": "our DFT code", "known_error": "In our tests on over 100 crystals, our DFT code's and VASP's mean charges of an element differed by 0.01 e in the median, and by about 0.3 e at most, in perchlorates, where our DFT code's match a calculation with all the electrons."}, "notes": ["Sites are numbered by element in the order of the structure's list, and are given only where an element's atoms differ by 0.05 e or more.", "A Bader charge is not an oxidation state: in a salt it's usually smaller, and in an alloy it also counts how the atoms share the space.", "Our own script averages the atoms' charges, and gives any maximum of the density on a bond between two like atoms of a non-metal or metalloid to those atoms.", "The values leave out spin–orbit coupling.", "The remaining notes are on the crystal's structure and ground state.", "The gap in r²SCAN+rVV10 is typically 20 to 30% too narrow, by our tests.", "With spin–orbit coupling a gap in r²SCAN+rVV10 is usually too narrow, so it needn't be nearer the real one than the gap without."], "caution": "The crystal's structure or ground state is in some doubt; see the notes after the results.", "structure": {"cell": {"a": 4.591, "b": 7.131, "c": 20.38, "alpha": 93.45, "beta": 85.18, "gamma": 90.31}, "sites": [["Pb", "2i", 0.2206, 0.2479, 0.4647], ["H", "2i", 0.0497, 0.0633, 0.2256], ["H", "2i", 0.031, 0.1933, 0.9926], ["H", "2i", 0.1108, 0.0496, 0.099], ["H", "2i", 0.1269, 0.8091, 0.301], ["H", "2i", 0.1872, 0.2919, 0.2261], ["H", "2i", 0.1868, 0.6291, 0.9638], ["H", "2i", 0.1576, 0.7794, 0.1744], ["H", "2i", 0.2302, 0.6105, 0.8371], ["H", "2i", 0.2342, 0.2825, 0.0999], ["H", "2i", 0.2808, 0.5884, 0.7123], ["H", "2i", 0.2474, 0.5744, 0.2993], ["H", "2i", 0.2422, 0.3463, 0.8908], ["H", "2i", 0.2936, 0.5507, 0.1742], ["H", "2i", 0.3074, 0.8645, 0.9659], ["H", "2i", 0.3613, 0.8411, 0.8387], ["H", "2i", 0.2844, 0.3285, 0.7652], ["H", "2i", 0.423, 0.8132, 0.7127], ["H", "2i", 0.3376, 0.332, 0.637], ["H", "2i", 0.4436, 0.6842, 0.0666], ["H", "2i", 0.3947, 0.121, 0.8929], ["H", "2i", 0.4306, 0.0905, 0.6392], ["H", "2i", 0.4223, 0.1, 0.7645], ["C", "2i", 0.0365, 0.1957, 0.0994], ["C", "2i", 0.0156, 0.7893, 0.7749], ["C", "2i", 0.0866, 0.764, 0.6494], ["C", "2i", 0.1142, 0.7748, 0.9629], ["C", "2i", 0.1601, 0.7575, 0.8378], ["C", "2i", 0.2161, 0.7364, 0.7135], ["C", "2i", 0.2774, 0.7486, 0.4224], ["C", "2i", 0.3221, 0.7206, 0.2991], ["C", "2i", 0.3602, 0.6985, 0.1737], ["C", "2i", 0.4816, 0.7669, 0.3611], ["C", "2i", 0.4486, 0.2697, 0.8894], ["C", "2i", 0.5121, 0.752, 0.2358], ["O", "2i", 0.1721, 0.5902, 0.4348], ["O", "2i", 0.1703, 0.173, 0.3495], ["O", "2i", 0.2107, 0.8934, 0.4602], ["O", "2i", 0.2326, 0.7202, 0.5948]], "relaxed_in": "r²SCAN+rVV10", "starting_structure": "a measured one from the Crystallography Open Database"}, "values": {"mean_charges_e": {"Pb": 1.51, "H": 0.01, "C": 0.29, "O": -1.27}, "charges_of_unlike_sites_e": {"H1": 0.0, "H2": 0.01, "H3": -0.01, "H4": 0.01, "H5": 0.0, "H6": 0.0, "H7": -0.01, "H8": -0.01, "H9": -0.01, "H10": 0.03, "H11": 0.01, "H12": 0.0, "H13": -0.01, "H14": 0.0, "H15": -0.01, "H16": -0.02, "H17": 0.09, "H18": 0.04, "H19": 0.01, "H20": 0.0, "H21": 0.03, "H22": 0.0, "C1": 0.04, "C2": 0.04, "C3": 1.66, "C4": -0.01, "C5": 0.03, "C6": -0.02, "C7": 1.67, "C8": 0.03, "C9": 0.03, "C10": 0.0, "C11": -0.02, "C12": 0.03}, "mean_basin_volumes_Å3": {"Pb": 23.0, "H": 6.7, "C": 8.0, "O": 15.8}}, "ground_state": {"method": "r²SCAN+rVV10", "program": "our DFT code", "energy_above_hull_meV_per_atom": 56, "magnetic_order": "none"}, "notes_on_the_results": {"notes": ["The remaining notes are on the crystal's structure and ground state.", "The crystal's relaxation moved far from the starting structure.", "Its volume ends 9% smaller than in the measured structure from which it began. The calculation leaves out thermal and zero-point expansion."]}, "run_times": {"this_property": ["Our DFT code, r²SCAN+rVV10 single point with Bader charges (78 atoms, 64 k-points): 33 s on 16 vCPUs (AMD EPYC)."]}}